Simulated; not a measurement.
{"formula": "Ti2Mn3Ru", "space_group": "P6_3/mmc", "property": "Mössbauer parameters", "of": {"nucleus": "99Ru"}, "method": {"name": "r²SCAN", "program": "dft", "known_error": "In our tests its isomer shifts missed 11 measured ones by 0.06 mm/s on average, of a range of 1.9."}, "notes": ["The parameters are for atoms at rest. Velocities are for the γ ray of 89.4 keV. The coupling is eQVzz, for the excited level's tabulated quadrupole moment Q of +231 mb (Stone, IAEA, INDC(NDS)-0833, 2021).", "The hyperfine field rests on the calculated magnetic order, leaves out its orbital and dipolar parts, which can be as large, and isn't given as a value. In our tests on two oxides, with parallel spins, it was 0.9 and 2.9 times the measured one.", "The isomer shift is against Ru metal, from the density at the nucleus by a straight line that is fitted to the measured shifts of 11 sites. Four of those are complex ions, which we calculated in salts of our own choice. We haven't compared this nucleus's calculated couplings with measured ones.", "The gradients are those of the magnetic state, whose order, uneven filling of the orbitals or slight distortion can give a site a gradient or an asymmetry that the structure's symmetry forbids.", "The remaining notes are on the crystal's structure and ground state.", "A non-collinear magnetic order, of which none was calculated, may be lower.", "r²SCAN can give a metal moments that are too large, or that the real one lacks, and can choose the wrong order."], "caution": "The crystal's structure or ground state is in some doubt; see the notes after the results.", "values": {"sites": {"Ru": {"isomer_shift_mm_per_s": 0.22, "quadrupole_coupling_mm_per_s": -0.24, "Vzz_1e21_V_per_m2": -3.13, "asymmetry": 0.17, "Vzz_axis": "at 16° to its shortest bond (to Mn)", "contact_hyperfine_field_T": null}}}, "structure": {"cell": {"a": 4.899, "c": 8.155}, "sites": [["Ti", "4f", "1/3", "2/3", 0.0682], ["Mn", "6h", 0.8272, 0.6544, 0.25], ["Ru", "2a", 0, 0, 0]], "relaxed_in": "r²SCAN", "starting_structure": "a calculated one from the Alexandria database"}, "ground_state": {"method": "r²SCAN", "program": "dft", "energy_above_hull_meV_per_atom": 118, "magnetic_order": "antiferromagnetic"}, "notes_on_the_results": {"notes": ["At Ru the calculation gives a contact hyperfine field of size 38.7 T.", "By Löwdin's projections, Ru's d orbitals hold 7.46 electrons, and dxy + dx²−y² − (dxz + dyz)/2 − dz² is +0.03, with z along the axis of Vzz. These counts move charge from anions to cations, so they compare only between sites with like neighbours, and to about 0.03 electron. A positive imbalance makes Vzz more positive, but uneven p orbitals, which aren't counted, often outweigh it.", "The remaining notes are on the crystal's structure and ground state.", "In its magnetic order, a distortion strains the crystal by up to 1.1% and shifts atoms by up to 0.06 Å, which is averaged out in the structure that is given."]}, "run_times": {"this_property": ["r²SCAN single point with electric field gradients, 2 runs (24 atoms, spin-polarised): 1.8 min (576 k-points) and 1.8 min (240 k-points) on 16 vCPUs.", "r²SCAN single point (24 atoms, 240 k-points, spin-polarised): 2.3 min on 16 vCPUs (Intel Xeon).", "Together these used 95 vCPU-minutes."]}}